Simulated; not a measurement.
{"formula": "Al5O3N3", "space_group": "Pmm2", "property": "a calculation that gave no result", "of": {"calculation": "a switching path"}, "method": {"name": "a switching path, for the crystal as relaxed in r²SCAN", "program": "The DFT code for the ground state"}, "notes": ["The remaining notes are on the crystal's structure and ground state.", "The gap in r²SCAN is typically 20 to 30% too narrow, by our tests."], "structure": {"cell": {"a": 3.059, "b": 9.286, "c": 4.369}, "sites": [["Al", "1a", 0, 0, 0], ["Al", "2g", 0, 0.3354, 0.0098], ["Al", "2h", 0.5, 0.1653, 0.5042], ["O", "1b", 0, 0.5, 0.8452], ["O", "2h", 0.5, 0.3075, 0.2291], ["N", "1c", 0.5, 0, 0.2529], ["N", "2g", 0, 0.1696, 0.7497]], "relaxed_in": "r²SCAN", "starting_structure": "a calculated one from the Alexandria database"}, "ground_state": {"method": "r²SCAN", "program": "dft", "energy_above_hull_meV_per_atom": 117, "magnetic_order": "none"}, "notes_on_the_results": {"notes": ["The polarisation would be the change from a reference, a non-polar structure halfway to the reversed crystal, and each near one that DFT was given couldn't be relaxed, or changed too far as it relaxed. The search went on to far references, which take a large shear, or a shift of over 1.2 Å for some atom or 0.56 Å as a root mean square. Their paths' values are printed only for comparison, since a real crystal may well not switch by so long a route. A far one, in space group P-1, lies 240 meV per atom above the crystal. Its unrelaxed path's barrier is 935 meV per atom, and it carries 45.2 μC/cm². Of two far references that were found, DFT was given only the one that a learned potential, PET-OMat, chose after relaxing each itself. No value here is the potential's."]}, "run_times": {"this_calculation": ["r²SCAN relaxation, 2 runs (11 atoms): 12 s (98 k-points, 4 steps) and 15 s (72 k-points, 14 steps) on 4 vCPUs (AMD EPYC).", "r²SCAN relaxation, 2 runs (11 atoms, 72 k-points): 7 s (2 steps) and 13 s (14 steps) on 16 vCPUs (AMD EPYC).", "r²SCAN single point (11 atoms, 392 k-points): 8 s on 4 vCPUs (AMD EPYC).", "r²SCAN single point (11 atoms, 352 k-points): 7 s on 16 vCPUs (AMD EPYC).", "The learned potential PET-OMat, screening of polarisation-switching paths (11 atoms, 2 paths): 12 s on 4 vCPUs (Intel Xeon).", "r²SCAN single point with band energies (11 atoms, 72 k-points, bands at 273 k-points): 11 s on 16 vCPUs (AMD EPYC).", "r²SCAN single point with band energies, 2 runs (11 atoms, 72 k-points): 7 s (bands at 15 k-points) and 8 s (bands at 29 k-points) on 4 vCPUs (AMD EPYC).", "r²SCAN single point with Berry-phase polarisation, 11 runs (11 atoms, 162 k-points): 17 to 36 s each on 4 vCPUs (AMD EPYC), summing to 5.5 min.", "Together these used 36 vCPU-minutes."]}}